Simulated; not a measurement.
{"formula": "Al2O3", "space_group": "R-3c", "property": "the elastic constants, and the bulk, shear and Young's moduli", "method": {"name": "small strains, starting from the crystal as relaxed in revPBE", "program": "our DFT code", "run_in": "revPBE", "as_run": ["Our DFT code strained the relaxed crystal, in revPBE."], "in_general": "The cell is strained slightly along each independent direction, its atoms are relaxed, and the elastic constants are read from the stresses, in the ground state's own method and magnetic order. The moduli are Hill's means for a dense polycrystal at 0 K. They say how a perfect crystal gives at first, and nothing of when it yields or breaks. Our DFT code, VASP or ABINIT gives the forces and stresses, and our own scripts fit the constants to them. Outside our DFT code they also relax the atoms, and they correct VASP's stress for its cutoff."}, "notes": ["Our DFT code strained the relaxed crystal, in revPBE."], "values": {"bulk_modulus_in_GPa": 221, "shear_modulus_in_GPa": 140, "Young's_modulus_in_GPa": 347}, "structure": {"cell": {"a": 4.834, "c": 13.201}, "sites": [["Al", "12c", 0, 0, 0.1479], ["O", "18e", 0.3062, 0, 0.25]], "relaxed_in": "revPBE", "starting_structure": "a measured one from the Crystallography Open Database"}, "notes_on_the_results": {"notes": ["Elastic constants in GPa (atoms relaxed under strains of about 1%, x along a and y in the plane of a and b): C₁₁ = 433, C₁₂ = 144, C₁₃ = 99.9, C₃₃ = 439, C₄₄ = 124, C₁₄ = 20.2.", "A polycrystal, by Hill's mean: bulk modulus 221 GPa, shear modulus 140 GPa, Young's modulus 347 GPa, Poisson's ratio 0.24."]}, "run_times": {"this_calculation": ["Our DFT code, revPBE relaxation in a fixed cell for the elastic constants, 4 runs (10 atoms, 6×6×6 k-mesh, 5 steps): 43 to 44 s each on 4 vCPUs (Intel Xeon), summing to 2.9 min."]}}